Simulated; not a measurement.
{"fragment": "CHCNCH", "formula": "C3H2N", "face": "IrAl(110)", "about": "Part of a network of reactions for the thermal atomic layer deposition of IrAl on itself. The slab was cut from the crystal at rev-vdW-DF2's lattice (a = 3.006 Å), and is 6.5 Å thick, with its lowest 50% of atoms held and Al and Ir outermost. In rev-vdW-DF2 it had the lowest surface energy, by only 1 to 3%, of 8 endings of 5 low-index faces that aren't polar, each in its smallest cell, at chemical potentials midway between those of the film's equilibria with its two neighbouring solids. In rev-vdW-DF2's tests of this slab with Cl, CO and an adatom, a finer k-mesh than the energies' moved an energy of adsorption by up to 0.04 eV (2.2%), a wider cell (where the site was the same) by 0.02 eV (1.0%), and more held layers by 0.08 eV (4.1%), where the percentages are of those energies' mean size.", "method": "Plane-wave PAW DFT. rev-vdW-DF2 made the structures and vibrations, from starts that learned potentials proposed, and r²SCAN+rVV10, optB88-vdW and RPBE are single points on those structures. optB88-vdW is close kin to rev-vdW-DF2, so their agreement shows little, and RPBE has no dispersion, so it binds large fragments too weakly. A star marks what is adsorbed. Each fragment is alone in its cell on a clean face, where a film that grows is crowded and rough. Energies are electronic, with no zero-point energy unless they say so. The slab is Al32Ir32, with its lowest 32 atoms held, in a cell of 1.02 nm² by 22.5 Å, with a dipole correction. Its k-mesh is 2×2 shifted for structures and 3×3 for energies, which are extrapolated from a Gaussian smearing of 0.2 eV. Each energy had a search for lower electronic states. rev-vdW-DF2's also tested for a magnet, and the other methods have spin only where it found one. Free molecules and solids were relaxed in rev-vdW-DF2 too, in cells and meshes of their own, and each method has one cutoff for them and the slab. Atoms count as bonded within 1.22 times the sum of their covalent radii plus 0.1 Å, and hollows of different stacking aren't told apart. Wavenumbers are with the slab held still, so by the reduced mass the stretch of a bond to one of its atoms is too low, by up to about half where that atom is much the lighter.", "search": "The learned potential PET-MAD relaxed 112 starts, which were made by docking it at random sites. It then tried 64 changes to the lowest. Another learned potential relaxed 144 more starts. DFT relaxed 4 of the proposed structures.", "known_errors": ["Against 9 binding energies of H, O and small molecules on Ru, Rh and Ir, derived from measurements, the mean absolute error was 0.33 eV (29% of the mean size) in rev-vdW-DF2, 0.49 (43%) in r²SCAN+rVV10, 0.33 (29%) in optB88-vdW and 0.29 (25%) in RPBE. In rev-vdW-DF2, all of them were too strong. RPBE's error is mostly that of NH₃ and two alkanes, which it binds too weakly or not at all. In rev-vdW-DF2, 7 differences between them of over 0.2 eV (0.61 on average) were 25% off, and 100% had the right sign. So rev-vdW-DF2 missed our pass mark (0.2 eV and 25%, with differences under 50% off and 85% right in sign). Trends between faces are barely tested. No measured case had a halogen, a precursor or a large ligand, or was on Mo or a compound.", "A random 75 early fragments were searched again, about three times as hard and from another seed. In rev-vdW-DF2 that found a state over 0.1 eV lower (3% of a mean formation energy) in 6 of them, by at most 0.8 eV. The larger ones among them had had about 50 to 65 starts on PET-MAD, where later ones have 112."], "first_starts_that_became_something_else_on_PET-MAD": {"CHCNC* + H*": 4, "CHCCHN*": 1, "CHCHCN*": 1, "cyclo[CCHCHN]*": 1}, "formation_energy_eV": {"reaction": "3 CH4(g) + NH3(g) → CHCNCH* + 6.5 H2(g)", "rev-vdW-DF2": 4.67, "r²SCAN+rVV10": 5.13, "optB88-vdW": 4.72, "RPBE": 5.91, "range": "1.24 eV, 24% of their mean size (0.46 eV without RPBE)", "signs": "agree"}, "in_rev-vdW-DF2": {"bonded": "C to 2 Al and 1 Ir (×2); C to 1 Ir", "bonds_to_the_slab_Å": {"C1–Ir(s)": [2.17], "C1–Al(s)": [2.21, 2.32], "C3–Ir(s)": [2.09], "C3–Al(s)": [2.17, 2.52], "C5–Ir(s)": [2.09]}, "own_bonds_Å": {"C1–H2": 1.1, "C1–C3": 1.42, "C3–N4": 1.4, "N4–C5": 1.3, "C5–H6": 1.1}, "bader_charge_e": -1.21, "bader_charges_e": {"C1": -0.64, "H2": 0.08, "C3": -0.08, "N4": -1.09, "C5": 0.46, "H6": 0.05}, "work_function_eV": {"clean": 5.22, "with_it": 5.18}, "d_band_centre_of_the_bonded_atoms_when_clean_eV": -1.69, "largest_move_of_a_slab_atom_Å": 0.27, "wavenumbers_cm-1": "159 210 250 328 372 446 538 617 676 822 844 935 1123 1217 1231 1428 2983 3002", "poses_and_their_eV_above_it_on_the_structures_mesh": [["C to 1 Al and 1 Ir (×3)", -0.02], ["C to 2 Al and 1 Ir (×2); C to 1 Ir", 0.0], ["C to 2 Al and 1 Ir (×2); C to 1 Ir", 0.27], ["C to 1 Al and 1 Ir (×2); C to 1 Ir", 0.45]], "structure_Å": "C1 0.00 0.00 1.36; H2 -0.55 0.05 2.31; C3 1.02 -0.99 1.34; N4 0.98 -1.98 2.33; C5 0.78 -3.19 1.92; H6 0.69 -3.95 2.71; Al(s) 1.54 1.09 0.02; Al(s) -0.41 -1.50 -0.21; Ir(s) -1.09 1.04 -0.20; Ir(s) 2.33 -1.41 -0.22; Ir(s) 0.69 -3.84 -0.06"}, "run_times": ["a search for a fragment's poses with the learned potential PET-MAD (70 atoms): 264 s on 16 vCPUs (AMD EPYC).", "relaxations with a learned potential, and not DFT (70 atoms): 15 s on one shared H100.", "rev-vdW-DF2 relaxation of a slab, 5 runs (64 to 70 atoms): 18 to 84 s each on 16 vCPUs (AMD EPYC, Intel Xeon).", "rev-vdW-DF2 single point on a slab, with a search for lower electronic states, 4 runs (64 to 70 atoms): 18 to 190 s each on 16 vCPUs (AMD EPYC).", "r²SCAN+rVV10 single point on a slab, with a search for lower electronic states, 2 runs (64 to 70 atoms): 67 to 312 s each on 16 vCPUs (AMD EPYC, Intel Xeon).", "optB88-vdW single point on a slab, with a search for lower electronic states, 2 runs (64 to 70 atoms): 24 to 50 s each on 16 vCPUs (AMD EPYC, Intel Xeon).", "RPBE single point on a slab, with a search for lower electronic states, 2 runs (64 to 70 atoms): 18 to 28 s each on 16 vCPUs (AMD EPYC).", "rev-vdW-DF2 force constants of an adsorbate by finite differences in the DFT code (70 atoms): 710 s on 16 vCPUs (Intel Xeon)."]}